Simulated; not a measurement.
{"formula": "Ba2FeO4", "space_group": "P2_1/c", "property": "effective masses", "method": {"name": "r²SCAN+U without spin–orbit coupling or phonons, as the bare bands' conductivity masses, averaged over each edge's carriers at 300 K", "program": "The DFT code and BoltzTraP2 26.3.1"}, "notes": ["A carrier's mass is the harmonic mean over directions.", "The distance to the next band is the least at one k-point, among the states within 0.1 eV of the edge.", "The moments are held in their order, which a real crystal may have lost at 300 K. Another order, even of nearly the same energy, can halve or double a heavy mass.", "Values are capped at 50 mₑ. A heavier mass is only rough, and the interpolation's noise can make it far too light.", "These masses can depend strongly on the U, and with the same U two codes differed by a quarter in one of our tests. Real carriers in such a crystal may hop as small polarons, which are left out.", "The remaining notes are on the crystal's structure and ground state.", "A real form can lie above another if it is made at high pressure or temperature. DFT can also misrank two forms, as r²SCAN puts rutile above anatase, and hcp Co above bcc.", "In our tests on oxides, the gap in r²SCAN with a U missed measured ones by 0.5 eV on average, and was about as often too wide as too narrow.", "r²SCAN+U can choose the wrong magnetic order, or give one to a crystal that really has none."], "caution": "Some of these results are doubtful; see the notes after them.", "structure": {"cell": {"a": 6.136, "b": 7.672, "c": 11.484, "beta": 118.31}, "sites": [["Ba", "4e", 0.0251, 0.0065, 0.3032], ["Ba", "4e", 0.3213, 0.6536, 0.5782], ["Fe", "4e", 0.3414, 0.2218, 0.5836], ["O", "4e", 0.1294, 0.1871, 0.1324], ["O", "4e", 0.2429, 0.1639, 0.929], ["O", "4e", 0.3114, 0.5056, 0.1016], ["O", "4e", 0.3326, 0.7433, 0.3387]], "relaxed_in": "r²SCAN+U (U = 2.5 eV on Fe)", "starting_structure": "a measured one from the Crystallography Open Database"}, "values": {"electron_mass_mₑ": 20, "electron_masses_by_direction_mₑ": {"at 26° from the normal to the bc plane": 9.7, "along b": 36, "at 26° from c": "over 50"}, "electron_density_of_states_mass_mₑ": 12, "effective_density_of_conduction_states_at_300_K_per_cm3": 1e+21, "distance_to_the_next_conduction_band_of_its_spin_eV": 0.0, "hole_mass_mₑ": 20, "hole_masses_by_direction_mₑ": {"at 14° from a": 15, "along b": 17, "at 14° from the normal to the ab plane": 48}, "hole_density_of_states_mass_mₑ": 18, "effective_density_of_valence_states_at_300_K_per_cm3": 1.9e+21, "distance_to_the_next_valence_band_of_its_spin_eV": 0.0}, "ground_state": {"method": "r²SCAN+U", "program": "dft", "energy_above_hull_meV_per_atom": 34, "magnetic_order": "antiferromagnetic"}, "notes_on_the_results": {"notes": ["Electrons: 9.68 mₑ at 26° from the normal to the bc plane, 35.5 along b and 52 at 26° from c, with a harmonic mean of 19.9. Their density-of-states mass, with all bands and valleys, is 12.0 mₑ. At the edge's own wavevector, the next band of its spin lies 0.06 eV higher. Among the states within 0.1 eV of the edge, that vertical distance falls to zero.", "The gap of these bands, 1.22 eV, is well under HSE06's, 2.48, but HSE06 can overstate the gaps of such compounds, so either may be the nearer.", "The magnetic cell is twice as large as the crystal's primitive cell. That folds the bands, so the next band can be the same one, brought from another wavevector.", "A check of the slopes at some points suggests that the interpolation makes the holes about 12% too heavy.", "The remaining notes are on the crystal's structure and ground state.", "The crystal lies 34 meV per atom above another structure of this formula, one from our own calculations in space group Cmce."], "on_the_method": {"known_error": "We have no test on magnets or on bands as narrow as its electrons' and holes', whose masses depend strongly on the functional and the U, and whose real carriers often hop as small polarons."}}, "run_times": {"this_property": ["r²SCAN+U single point with band energies, 8 runs (56 atoms, 48 k-points, spin-polarised): from 53 s (bands at 1 k-point) to 4.6 min (bands at 160 k-points) on 16 vCPUs (AMD EPYC), summing to 25 min.", "BoltzTraP2, band interpolation and Boltzmann transport (56 atoms, 24 bands, 171 irreducible k-points): 4 s on 4 vCPUs (Intel Xeon).", "Together these used 6.7 vCPU-hours."]}}